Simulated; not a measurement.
{"formula": "BiNi2Te2", "space_group": "P6_3/mmc", "property": "band gap", "method": {"name": "HSE06, without phonons or spin–orbit coupling", "program": "dft", "known_error": "In our tests HSE06 closed several narrow gaps, of up to 0.3 eV, and an optical one of 0.75 eV. A zero can also be false where the real crystal has a lower symmetry."}, "notes": ["The calculation keeps the crystal's symmetry, so it could miss a gap that needs orbitals or charges to order, or atoms to pair."], "structure": {"cell": {"a": 3.965, "c": 15.99}, "sites": [["Bi", "2c", "1/3", "2/3", 0.25], ["Ni", "4e", 0, 0, 0.1617], ["Te", "4f", "1/3", "2/3", 0.5906]], "relaxed_in": "r²SCAN+rVV10", "starting_structure": "a calculated one, made by putting other elements into a structure from the Materials Project or the Crystallography Open Database and relaxing it with the learned potential PET-OMat"}, "values": {"band_gap_eV": 0.0, "band_gap_with_spin_orbit_eV": null}, "ground_state": {"method": "r²SCAN+rVV10", "program": "dft", "energy_above_hull_meV_per_atom": 10, "band_gap_eV": 0.0, "band_gap_with_spin_orbit_eV": 0.0, "magnetic_order": "none"}, "notes_on_the_results": {"notes": ["HSE06 with spin–orbit coupling wasn't run, since so plain a metal would have no gap with it either."]}, "run_times": {"this_property": ["HSE06 single point with band energies (10 atoms, 98 k-points, bands at 3 k-points): 65 s on 16 vCPUs (AMD EPYC).", "HSE06 single point (10 atoms, 98 k-points): 66 s on 16 vCPUs (AMD EPYC).", "Together these used 35 vCPU-minutes."]}}